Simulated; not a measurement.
{"formula": "HfAsP", "space_group": "P4/nmm", "property": "relaxed structure and formation energy", "method": {"name": "r²SCAN", "program": "dft", "known_error": "On compounds other than oxides and halides in our tests, it missed measured formation enthalpies by 0.06 eV per atom and volumes by 1.6% on average. Its competing phases and elements may have used any of our builds. Put on one zero, their energies agreed within 0.13 meV per atom in nine of ten, but about one magnetic run in fifty ended in another state."}, "notes": ["A learned potential took the relaxation's first steps, and DFT finished it. No distortion of lower symmetry was looked for, except any that an order of spins or orbitals brings, so the crystal may be unstable against one.", "The values with spin–orbit coupling rest on a further run, with no atom moved. All the others leave it out.", "The hull is built from a list of measured and predicted phases of these elements, in the same method. Most of those were relaxed by a learned potential and then loosely by DFT, which in a few left the potential's cell as it was.", "In our tests the cohesive energies of 22 transition metals missed by 0.4 eV per atom on average, and a compound carries its elements' errors in proportion.", "The states at the Fermi level are averaged over about 0.1 eV.", "Our list of phases has no other structure of this formula, so none was compared."], "structure": {"origin_choice": 2, "cell": {"a": 3.622, "c": 7.983}, "sites": [["Hf", "2c", 0.25, 0.25, 0.2562], ["As", "2c", 0.25, 0.25, 0.6174], ["P", "2a", 0.75, 0.25, 0]], "relaxed_in": "r²SCAN", "before_relaxation": {"source": "a calculated one from the Alexandria database", "space_group": "P4/nmm", "origin_choice": 2, "cell": {"a": 3.626, "c": 8.023}, "sites": [["Hf", "2c", 0.25, 0.25, 0.2546], ["As", "2c", 0.25, 0.25, 0.6149], ["P", "2a", 0.75, 0.25, 0]]}}, "values": {"formation_energy_eV_per_atom": -0.906, "energy_above_hull_meV_per_atom": 52, "cohesive_energy_eV_per_atom": 5.11, "band_gap_eV": 0.0, "states_at_fermi_level_per_eV_per_atom": 0.35, "unenhanced_sommerfeld_coefficient_mJ_per_K2_per_mol_of_atoms": 0.82, "density_g_per_cm3": 9.02, "volume_Å3_per_atom": 17.45, "magnetic_order": "none", "formation_energy_with_spin_orbit_eV_per_atom": -0.905, "band_gap_with_spin_orbit_eV": 0.0, "states_at_fermi_level_with_spin_orbit_per_eV_per_atom": 0.35, "dimensions_of_bonding": 3, "is_polar": false, "nearest_neighbours_Å": {"P–P": 2.56, "Hf–P": 2.73, "Hf–As": 2.75}, "neighbours": {"Hf": "4 P at 2.73 Å and 5 As (4 at 2.75 and 1 at 2.88 Å)", "As": "5 Hf (4 at 2.75 and 1 at 2.88 Å)", "P": "4 P at 2.56 Å and 4 Hf at 2.73 Å"}, "shortest_distances_of_other_pairs_Å": {"Hf–Hf": 3.62}, "lowest_mixture_of_other_formulas": [{"formula": "HfP", "space_group": "P6_3/mmc", "share_of_atoms": 0.667, "formation_energy_eV_per_atom": -1.437, "structure_is_from": "the Materials Project"}, {"formula": "As", "share_of_atoms": 0.333}], "energy_above_that_mixture_meV_per_atom": 52}, "notes_on_the_results": {"notes": ["Through its 5 As and 4 P, Hf shares faces with 4 Hf, edges with 8 Hf, and corners with 4 Hf.", "The formation energy is relative to hcp Hf, black As (not its usual form) and black P (measured enthalpies usually start from red P or else from white P, which lies higher).", "No lower state came from starting with parallel spins."]}, "run_times": {"relaxation_and_ground_state": ["The learned potential PET-MAD, first guess at the structure, which DFT may not use (6 atoms): 14 s on 4 vCPUs (AMD EPYC).", "r²SCAN single point, 5 runs (6 atoms): from 6 s (100 k-points, spin-polarised) to 10 s (784 k-points) on 4 vCPUs (AMD EPYC), summing to 39 s.", "r²SCAN relaxation (6 atoms, 384 k-points, 6 steps): 14 s on 4 vCPUs (AMD EPYC).", "r²SCAN single point with band energies (6 atoms, 432 k-points, bands at 205 k-points): 14 s on 4 vCPUs (AMD EPYC).", "r²SCAN single point with density of states (6 atoms, 216 k-points, 1,728-point k-mesh for the density of states): 13 s on 4 vCPUs (AMD EPYC).", "r²SCAN+SOC single point with density of states (6 atoms, 216 k-points, 1,728-point k-mesh for the density of states): 14 s on 16 vCPUs (AMD EPYC).", "Together these used 10 vCPU-minutes."]}}